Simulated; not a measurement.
{"formula": "C10H10Cd2N4O10", "space_group": "P2_1/c", "property": "orbital make-up of the electronic states", "method": {"name": "r²SCAN+rVV10, with Löwdin's projections of the states", "program": "our DFT code", "known_error": "In our tests on 61 crystals, our DFT code and VASP agreed within 0.05 eV on a centre and 1 point on a share nine times in ten, but another choice of orbitals often changes a share by 10 to 60% of itself, and typically moves a centre by 0.1 eV, or by 0.3 for an early metal's d and 0.7 for a metal's p."}, "notes": ["Our DFT code projects the states on free atoms' orbitals, made orthogonal by Löwdin's method, and our own script averages over energy, so counts and shares are approximate.", "A shell's centre is the mean energy of the middle 80% of its filled states, over all its element's atoms, and its marks are the means around their 10% and 90% points. Its count includes its share of the bonds, so a formally empty shell has one too.", "In our tests against measurement (in arXiv:1505.05245 and arXiv:2007.11150), r²SCAN put the d states of Zn and Cd 1.6 to 3.2 eV too high.", "Energies are from the valence-band top, and states are counted down to −12 eV, or −17 for Cd 4d. A shell may have gaps between its marks, so its centre is a mean and needn't be a level. Weight in a distant band can pull a mark far out, and the centre too.", "The shares of the highest filled and the lowest empty state are means over any states that are degenerate with them. Those within 0.3 eV can differ, since a flatter band nearby can outweigh that state.", "The rest of the states lies in shells that aren't named, such as most elements' outer s, or in no orbital, as between the atoms. Most metals' empty p shells aren't projected on, so their neighbours' counts and shares take in part of that weight.", "The remaining notes are on the crystal's structure and ground state.", "The gap in r²SCAN+rVV10 is typically 20 to 30% too narrow, by our tests."], "caution": "Some of these results are doubtful; see the notes after them.", "structure": {"cell": {"a": 10.259, "b": 6.246, "c": 13.827, "beta": 127.7}, "sites": [["Cd", "4e", 0.2222, 0.1699, 0.187], ["C", "4e", 0.0135, 0.0501, 0.4551], ["C", "4e", 0.3102, 0.7182, 0.4611], ["C", "4e", 0.4454, 0.2331, 0.4932], ["C", "4e", 0.4143, 0.709, 0.6845], ["C", "4e", 0.4276, 0.7305, 0.5854], ["O", "4e", 0.0496, 0.5221, 0.71], ["O", "4e", 0.052, 0.0425, 0.6454], ["O", "4e", 0.0998, 0.2165, 0.4889], ["O", "4e", 0.2736, 0.6713, 0.6579], ["O", "4e", 0.4558, 0.2286, 0.7076], ["N", "4e", 0.4205, 0.2382, 0.3879], ["N", "4e", 0.3929, 0.7595, 0.9136], ["H", "4e", 0.0137, 0.5168, 0.7613], ["H", "4e", 0.0184, 0.1255, 0.8561], ["H", "4e", 0.1791, 0.694, 0.4054], ["H", "4e", 0.354, 0.2094, 0.5072], ["H", "4e", 0.3426, 0.7524, 0.8229]], "relaxed_in": "r²SCAN+rVV10", "starting_structure": "a measured one from the Crystallography Open Database"}, "values": {"filled_shells": {"Cd 4d": {"electrons_per_atom": 10.0, "centre_eV": -6.4, "lower_mark_eV": -7.4, "upper_mark_eV": -4.5}, "C 2p": {"electrons_per_atom": 2.3, "centre_eV": -5.48, "lower_mark_eV": -10.3, "upper_mark_eV": -0.6}, "O 2p": {"electrons_per_atom": 4.8, "centre_eV": -3.63, "lower_mark_eV": -7.8, "upper_mark_eV": -0.9}, "N 2p": {"electrons_per_atom": 3.7, "centre_eV": -5.04, "lower_mark_eV": -10.2, "upper_mark_eV": -1.4}, "H 1s": {"electrons_per_atom": 0.5, "centre_eV": -7.21, "lower_mark_eV": -10.1, "upper_mark_eV": -4.7}}, "shares_within_0.3_eV_of_the_valence_band_top_percent": {"C 2p": 83, "O 2p": 9, "N 2p": 7, "the rest": 1}, "shares_within_0.3_eV_of_the_conduction_band_bottom_percent": {"C 2p": 47, "O 2p": 46, "H 1s": 1, "the rest": 5}, "shares_of_the_highest_filled_state_percent": {"C 2p": 85, "O 2p": 8, "N 2p": 6, "the rest": 1}, "shares_of_the_lowest_empty_state_percent": {"C 2p": 46, "O 2p": 46, "H 1s": 2, "the rest": 6}}, "ground_state": {"method": "r²SCAN+rVV10", "program": "our DFT code", "energy_above_hull_meV_per_atom": 128, "magnetic_order": "none"}, "notes_on_the_results": {"notes": ["What a shell has below the lowest energy that is counted, as in the 2s bands of N, O and F, is left out, so its count can be short. That limit may run through a band here, so the marks and centres of C 2p, N 2p and H 1s may depend on it.", "The remaining notes are on the crystal's structure and ground state.", "The crystal's relaxation moved far from the starting structure.", "Its volume ends 8% smaller and its cell's b ends 10% shorter than in the measured structure from which it began. The calculation leaves out thermal and zero-point expansion."]}, "run_times": {"this_property": ["Our DFT code, r²SCAN+rVV10 single point with density of states (72 atoms, 36 k-points, 270-point k-mesh for the density of states): 2.8 min on 16 vCPUs (AMD EPYC)."]}}